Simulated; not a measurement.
{"formula": "Y3Ag2Ga4", "space_group": "C2/m", "property": "plasma frequency and Fermi velocity", "method": {"name": "r²SCAN", "program": "The DFT code and BoltzTraP2 26.3.1", "known_error": "In our tests on 28 metals, its plasma frequencies missed the measured ones by 13% in the median and were mostly too high, most of all in the magnets Fe and FeSn, at 1.7 and 2.6 times the measured."}, "notes": ["BoltzTraP2 interpolated the bands from 852 irreducible k-points. The sums over the Fermi surface are at 300 K, without spin–orbit coupling. The plasma frequency is Drude's, unscreened. All electrons are taken to have one mean free path λ, which isn't calculated. Correlations that make electrons heavier are left out."], "values": {"plasma_frequency_eV": 3.4, "rms_fermi_velocity_1e5_m_per_s": 4.85, "resistivity_times_mean_free_path_1e-16_ohm_m2": 21.9, "lowest_plasma_frequency_eV": 2.81, "highest_plasma_frequency_eV": 4.0, "resistivity_times_mean_free_path_along_best_axis_1e-16_ohm_m2": 15.5, "resistivity_times_mean_free_path_along_worst_axis_1e-16_ohm_m2": 32.4}, "structure": {"cell": {"a": 10.646, "b": 4.506, "c": 8.488, "beta": 113.02}, "sites": [["Y", "2a", 0, 0, 0], ["Y", "4i", 0.33, 0, 0.3405], ["Ag", "4i", 0.3955, 0, 0.728], ["Ga", "4i", 0.0331, 0, 0.3697], ["Ga", "4i", 0.2584, 0, 0.9247]], "relaxed_in": "r²SCAN", "starting_structure": "a calculated one from the Alexandria database"}, "ground_state": {"method": "r²SCAN", "program": "dft", "energy_above_hull_meV_per_atom": 24, "magnetic_order": "none"}, "notes_on_the_results": {"notes": ["The plasma frequency is 4.00 eV at 4° from the normal to the bc plane, 3.28 at 4° from c and 2.81 along b, with a root mean square of 3.40. On their own k-mesh, these sums have 0.39 states per eV and atom at the Fermi level.", "The resistivity times λ is 15.5 × 10⁻¹⁶ Ω m² at 3° from the normal to the bc plane, 24.2 at 3° from c and 32.4 along b, with a harmonic mean of 21.9."]}, "run_times": {"this_property": ["r²SCAN single point with band energies, 5 runs (9 atoms, 240 k-points): from 11 s (bands at 116 k-points) to 23 s (bands at 852 k-points) on 16 vCPUs (AMD EPYC), summing to 91 s.", "BoltzTraP2, band interpolation and Boltzmann transport, 3 runs (9 atoms, 6 bands): from 3 s (314 irreducible k-points) to 7 s (852 irreducible k-points) on 4 vCPUs (AMD EPYC), summing to 14 s.", "Together these used 25 vCPU-minutes."]}}